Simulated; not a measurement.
{"formula": "Rb2NpS3", "space_group": "C2/m", "property": "altermagnetism and spin splitting", "method": {"name": "r²SCAN+rVV10", "program": "dft", "known_error": "Its classing of a given order agreed with a second analysis for all 137 antiferromagnets in our tests, so it is as sure as the calculated order and structure."}, "notes": ["These values belong to the calculated collinear order, which may well not be the real one, and another order would have others.", "The values leave out spin–orbit coupling.", "The remaining notes are on the crystal's structure and ground state.", "A partly filled 5f shell has several states in r²SCAN, and a calculation can end in one that is up to 0.1 eV per atom above the lowest, with another gap and another ranking of the magnetic orders.", "The moments on neptunium are the spins alone, without the orbital moment, which opposes the spin and is usually as large or larger. The real moments on neptunium, and their order, may be quite different, or they may vanish.", "r²SCAN puts the filled 5f levels of neptunium too high and the empty ones too low, so the real gap may be much wider than r²SCAN's.", "With spin–orbit coupling a gap in r²SCAN+rVV10 is usually too narrow, so it needn't be nearer the real one than the gap without.", "r²SCAN+rVV10 can choose the wrong magnetic order, or give one to a crystal that really has none."], "values": {"is_altermagnet": false, "largest_spin_moment_within_a_sphere_μB": 2.97}, "structure": {"cell": {"a": 7.353, "b": 12.687, "c": 7.98, "beta": 108.04}, "sites": [["Rb", "2a", 0, 0, 0], ["Rb", "2d", 0, 0.5, 0.5], ["Rb", "4g", 0, 0.3499, 0], ["Np", "4h", 0, 0.168, 0.5], ["S", "4i", 0.1838, 0, 0.6946], ["S", "8j", 0.2388, 0.1925, 0.2988]], "relaxed_in": "r²SCAN+rVV10", "starting_structure": "a calculated one from the Alexandria database"}, "ground_state": {"method": "r²SCAN+rVV10", "program": "dft", "energy_above_hull_meV_per_atom": 0, "magnetic_order": "antiferromagnetic"}, "notes_on_the_results": {"notes": ["In the calculated order, spins are parallel out to 4.22 Å, and opposed in all of the Np–Np pairs at 4.26 Å. The real crystal's pattern can be another.", "It isn't an altermagnet, since a translation takes one spin's atoms to the other's, which makes the two spins' bands the same at every k-point. None of the orders that were searched is one."]}}